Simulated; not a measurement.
{"formula": "SnP4O11", "space_group": "Cmce", "property": "Mössbauer parameters", "of": {"nucleus": "119Sn"}, "method": {"name": "r²SCAN", "program": "dft", "known_error": "In our tests its isomer shifts missed 27 measured ones by 0.12 mm/s on average, and its splittings were typically a quarter off, and too large for tin(II)."}, "notes": ["The parameters are for atoms at rest. Velocities are for the γ ray of 23.87 keV. The splitting has the sign of eQVzz, for the excited level's tabulated quadrupole moment Q of −132 mb (Stone, IAEA, INDC(NDS)-0833, 2021).", "The isomer shift is against CaSnO₃ or SnO₂, from the density at the nucleus by a straight line that is fitted to the measured shifts of 27 sites. How well it ranks similar crystals hasn't been tested.", "Spin–orbit coupling is left out, which can move the gradients at and beside Sn. In our tests it moved some heavy elements' by next to nothing, and Bi's in Bi₂Se₃ by over half.", "The remaining notes are on the crystal's structure and ground state.", "The gap in r²SCAN is typically 20 to 30% too narrow, by our tests."], "values": {"sites": {"Sn": {"isomer_shift_mm_per_s": 4.18, "quadrupole_splitting_mm_per_s": 0.91, "Vzz_1e21_V_per_m2": -11.0, "asymmetry": 0.06, "Vzz_axis": "at 12° to its shortest bond (to O)"}}}, "structure": {"cell": {"a": 13.176, "b": 12.466, "c": 12.105}, "sites": [["Sn", "8f", 0, 0.2175, 0.0155], ["P", "8d", 0.2041, 0, 0], ["P", "8f", 0, 0.06, 0.2707], ["P", "16g", 0.1641, 0.0838, 0.6718], ["O", "8e", 0.25, 0.3689, 0.25], ["O", "8f", 0, 0.0886, 0.388], ["O", "8f", 0, 0.1389, 0.1794], ["O", "16g", 0.095, 0.0216, 0.7556], ["O", "16g", 0.1158, 0.1704, 0.6101], ["O", "16g", 0.1524, 0.1047, 0.9952], ["O", "16g", 0.2157, 0.0074, 0.3967]], "relaxed_in": "r²SCAN", "starting_structure": "a calculated one from the Alexandria database"}, "ground_state": {"method": "r²SCAN", "program": "dft", "energy_above_hull_meV_per_atom": 25, "magnetic_order": "none"}, "notes_on_the_results": {"notes": ["By Löwdin's projections, Sn's valence shell holds 1.85 s and 1.03 p electrons, of which the p orbital along the axis of Vzz holds 0.41 electrons, and the two across it 0.31 each on average. These counts move charge from anions to cations, so they compare only between sites with like neighbours, and to about 0.03 electron. In our tests an imbalance of under 0.2 electron followed the gradient poorly. In a few test crystals an s electron was worth about +3.6 mm/s of shift, and a p electron −0.4."]}, "run_times": {"this_property": ["r²SCAN single point with electric field gradients (64 atoms, 36 k-points): 17 s on 16 vCPUs (AMD EPYC).", "r²SCAN single point (64 atoms, 36 k-points): 42 s on 16 vCPUs (Intel Xeon).", "Together these used 16 vCPU-minutes."]}}